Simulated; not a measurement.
{"material": "monolayer PtSe₂ on Sc(10-10)", "family": "contacts to monolayer semiconductors", "design": {"channel": "PtSe2", "contact": "Sc", "face": "(10-10)"}, "method": "r²SCAN+rVV10 with PAW at 420 eV and 0.1 eV of Gaussian smearing relaxes one sheet on a slab at least 6.5 Å thick, from a structure that the learned potential PET-MAD has chosen and relaxed. A metal's values are the mean of two thicknesses. The free sheet's band edges are HSE06's, with spin–orbit shifts from r²SCAN in VASP.", "check_against_measurements": {"summary": "Against published spectra of 18 monolayers on clean conductors (such as those of Bruix et al.), hole barriers were 0.20 eV off (root mean square, and 0.64 at worst), and the change from one channel to another 0.13 eV off, while three monolayer transistors' electron barriers (Xing et al. and Liu et al.) were 0.16 to 0.63 eV under the calculated ones. The change from one contact to another is much less sure: in those spectra it was 0.23 eV off, no better than predicting no change (0.20), and in devices, mostly of thicker flakes that were calculated as one sheet, it was 0.34 eV off against 0.42, a gain that rests on one laboratory's series, with only 5 of 14 large calculated changes measured at half their size or more. One more measured contact gave no result, as its relaxation didn't settle. A later comparison, with one spectrum each of MoSSe, WSSe, PtTe₂, phosphorene, arsenene and PbI₂ (such as that of Sakano et al.), was worse: their hole barriers were 0.38 eV off (0.73 for phosphorene), and a change of channel 0.41 eV, against 0.73 for predicting none. Beyond those, only the dichalcogenides of Mo and W, PtSe₂, InSe and GaSe were compared. The other properties, the metallic compounds and most of the other contacts weren't.", "properties": {"electron barrier": {"bar": "missed, with an error of 0.23 eV in a change of contact in spectra, against 0.20 for predicting no change, though it met the bar in devices and, over all the spectra, for a change of channel", "least_change_taken_as_resolved": "0.45 eV"}, "hole barrier": {"bar": "missed, with an error of 0.23 eV in a change of contact in spectra, against 0.20 for predicting no change, though it met the bar in devices and, over all the spectra, for a change of channel", "least_change_taken_as_resolved": "0.45 eV"}}, "failed": {"a barrier's change between two contacts, against spectra": "an error in a change of 0.23 eV, against a bar of 0.40 and 0.20 for predicting no change, though it beat that against devices"}}, "no_result": "The atoms were still rearranging after 57 steps of relaxation.", "run_times": ["starting structure from the learned potential PET-MAD, 2 runs (93 to 111 atoms): 135 s each on 16 vCPUs (AMD EPYC).", "r²SCAN+rVV10 relaxation in our DFT code, 3 runs (93 atoms): 5,054 to 5,896 s each on 16 vCPUs (AMD EPYC).", "r²SCAN+rVV10 relaxation in our DFT code, 3 runs (111 atoms): 4,715 to 5,601 s each on 60 vCPUs (Intel Xeon)."]}